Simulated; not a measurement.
{"formula": "HfCrGa2", "space_group": "Pnma", "property": "relaxed structure and formation energy", "method": {"name": "r²SCAN", "program": "dft", "known_error": "On magnetic metals in our tests, it missed measured formation enthalpies by 0.08 eV per atom and volumes by 2% on average. Its competing phases and elements may have used any of our builds. Put on one zero, their energies agreed within 0.13 meV per atom in nine of ten, but about one magnetic run in fifty ended in another state."}, "notes": ["A learned potential took the relaxation's first steps, and DFT finished it. No distortion of lower symmetry was looked for, except any that an order of spins or orbitals brings, so the crystal may be unstable against one.", "The values with spin–orbit coupling rest on a further run, with no atom moved and the spins started along c. All the others leave it out.", "The hull is built from a list of measured and predicted phases of these elements, in the same method. Most of those were relaxed by a learned potential and then loosely by DFT, which in a few left the potential's cell as it was.", "In our tests the cohesive energies of 22 transition metals missed by 0.4 eV per atom on average, and a compound carries its elements' errors in proportion.", "The states at the Fermi level are averaged over about 0.1 eV.", "A label such as Hf1 counts that element's sites, in the structure's order.", "Our list of phases has no other structure of this formula, so none was compared.", "r²SCAN puts the magnetic metals Cr, Fe and Co too low in energy beside many of their compounds, so one that has been made can seem unstable, most of all where that element is among its competing phases. In our tests, the formation energies of CoSb, Co₂P, Zr₂Co, HfCo₂, FeGe, FeSi and Cr₃Si lay about 0.1 to 0.2 eV per atom above measured ones, but those of Pt's alloys with Cr or Fe (CrPt₃, FePt, FePt₃ and Fe₃Pt) lay about as far below.", "r²SCAN can give a metal moments that are too large, or that the real one lacks, and can choose the wrong order."], "structure": {"cell": {"a": 10.087, "b": 8.472, "c": 9.198}, "sites": [["Hf", "4c", 0.1844, 0.25, 0.1657], ["Hf", "8d", 0.0468, 0.5204, 0.6654], ["Cr", "4a", 0, 0, 0], ["Cr", "8d", 0.2448, 0, 0.9235], ["Ga", "4c", 0.0941, 0.25, 0.8618], ["Ga", "4c", 0.1259, 0.25, 0.4784], ["Ga", "4c", 0.3838, 0.25, 0.9357], ["Ga", "4c", 0.4009, 0.25, 0.3769], ["Ga", "8d", 0.1847, 0.5804, 0.1764]], "relaxed_in": "r²SCAN", "before_relaxation": {"source": "a calculated one from the Materials Project", "space_group": "Pnma", "cell": {"a": 9.992, "b": 8.542, "c": 9.091}, "sites": [["Hf", "4c", 0.1798, 0.25, 0.1644], ["Hf", "8d", 0.0477, 0.5258, 0.6658], ["Cr", "4a", 0, 0, 0], ["Cr", "8d", 0.2435, 0, 0.925], ["Ga", "4c", 0.0933, 0.25, 0.8575], ["Ga", "4c", 0.1287, 0.25, 0.4877], ["Ga", "4c", 0.3806, 0.25, 0.9323], ["Ga", "4c", 0.3967, 0.25, 0.3849], ["Ga", "8d", 0.18, 0.5755, 0.1781]]}}, "values": {"formation_energy_eV_per_atom": -0.36, "energy_above_hull_meV_per_atom": 24, "cohesive_energy_eV_per_atom": 4.24, "band_gap_eV": 0.0, "states_at_fermi_level_per_eV_per_atom": 0.45, "unenhanced_sommerfeld_coefficient_mJ_per_K2_per_mol_of_atoms": 1.06, "density_g_per_cm3": 9.38, "volume_Å3_per_atom": 16.38, "magnetic_order": "antiferromagnetic", "kind_of_order_is_decided_in_this_method": true, "net_moment_μB_per_formula_unit": 0.0, "formation_energy_with_spin_orbit_eV_per_atom": -0.36, "band_gap_with_spin_orbit_eV": 0.0, "states_at_fermi_level_with_spin_orbit_per_eV_per_atom": 0.45, "dimensions_of_bonding": 3, "is_polar": false, "nearest_neighbours_Å": {"Cr–Ga": 2.48, "Hf–Ga": 2.8}, "neighbours": {"Hf1": "7 Ga at 2.80 to 2.94 Å, 6 Cr (2 at 3.13, 2 at 3.20 and 2 at 3.26 Å) and 4 Hf (2 at 3.34 and 2 at 3.41 Å)", "Hf2": "8 Ga at 2.80 to 2.97 Å, 4 Cr at 3.07 to 3.16 Å and 3 Hf (1 at 3.21, 1 at 3.34 and 1 at 3.41 Å)", "Cr1": "6 Ga (2 at 2.56, 2 at 2.60 and 2 at 2.65 Å), 2 Cr at 2.57 Å and 4 Hf (2 at 3.12 and 2 at 3.20 Å) [distorted icosahedron]", "Cr2": "6 Ga at 2.48 to 2.67 Å, 1 Cr at 2.57 Å and 5 Hf at 3.07 to 3.26 Å [icosahedron]", "Ga1": "4 Cr (2 at 2.65 and 2 at 2.67 Å), 3 Hf (1 at 2.94 and 2 at 2.96 Å) and 6 Ga at 3.00 to 3.18 Å", "Ga2": "2 Cr at 2.54 Å, 4 Ga (1 at 2.57, 1 at 2.93 and 2 at 3.00 Å) and 5 Hf (2 at 2.93, 1 at 2.94 and 2 at 2.97 Å)", "Ga3": "2 Cr at 2.54 Å, 4 Ga (1 at 2.57, 2 at 2.87 and 1 at 3.00 Å) and 5 Hf (1 at 2.92, 2 at 2.96 and 2 at 2.97 Å)", "Ga4": "4 Cr (2 at 2.60 and 2 at 2.61 Å), 4 Hf (2 at 2.80, 1 at 2.89 and 1 at 2.92 Å) and 4 Ga (1 at 2.93, 1 at 3.09 and 2 at 3.23 Å) [distorted icosahedron]", "Ga5": "3 Cr (1 at 2.48, 1 at 2.50 and 1 at 2.56 Å), 3 Hf (1 at 2.80, 1 at 2.84 and 1 at 2.88 Å) and 6 Ga at 2.87 to 3.23 Å [distorted icosahedron]"}, "lowest_mixture_of_other_formulas": [{"formula": "Hf2Ga3", "space_group": "Fdd2", "share_of_atoms": 0.625, "formation_energy_eV_per_atom": -0.561, "structure_is_from": "the Materials Project"}, {"formula": "Cr4Ga", "space_group": "I4/m", "share_of_atoms": 0.208, "formation_energy_eV_per_atom": -0.062, "structure_is_from": "Alexandria"}, {"formula": "CrGa", "space_group": "P4/mmm", "share_of_atoms": 0.167, "formation_energy_eV_per_atom": -0.126, "structure_is_by_analogy": true}], "energy_above_that_mixture_meV_per_atom": 24}, "notes_on_the_results": {"notes": ["The formation energy is relative to hcp Hf, antiferromagnetic bcc Cr and α-Ga.", "The relaxed crystal is itself among the listed phases, one from the Materials Project, and the Materials Project or the COD lists a sample in its space group.", "Against the structure on which the magnetic orders were first compared, the lowest one's relaxation shifts atoms by up to 0.06 Å."]}, "run_times": {"relaxation_and_ground_state": ["The learned potential PET-OMat, first guess at the structure, which DFT may not use (48 atoms): 11 s on 4 vCPUs (Intel Xeon).", "r²SCAN single point, 23 runs (48 atoms): from 72 s (54 k-points, light settings) to 36 min (54 k-points, spin-polarised, light settings) on 4 vCPUs, summing to 2.8 h.", "r²SCAN single point, 33 runs (spin-polarised): from 26 s to 6.7 min (both of those: 48 atoms, 54 k-points, light settings) on 16 vCPUs, summing to 54 min.", "r²SCAN single point, 4 runs (48 atoms, 54 k-points, spin-polarised, light settings): 5 to 8 s each on one H100 GPU, summing to 26 s.", "r²SCAN relaxation, 3 runs (48 atoms, 54 k-points, spin-polarised): from 79 s to 4.7 min (both of those: 6 steps) on 16 vCPUs, summing to 7.8 min.", "r²SCAN single point with band energies (48 atoms, 120 k-points, bands at 86 k-points, spin-polarised): 3.2 min on 16 vCPUs (AMD EPYC).", "r²SCAN single point with density of states (48 atoms, 36 k-points, 288-point k-mesh for the density of states, spin-polarised): 9 s on one H100 GPU.", "r²SCAN+SOC single point with density of states (48 atoms, 36 k-points, 288-point k-mesh for the density of states): 12 min on 16 vCPUs (AMD EPYC).", "Together these used 32 vCPU-hours and 35 s of an H100."]}}